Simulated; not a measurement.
{"formula": "C16H15N3OS", "space_group": "P-1", "property": "orbital make-up of the electronic states", "method": {"name": "r²SCAN+rVV10, with Löwdin's projections of the states", "program": "our DFT code", "known_error": "In our tests on 61 crystals, our DFT code and VASP agreed within 0.05 eV on a centre and 1 point on a share nine times in ten, but another choice of orbitals often changes a share by 10 to 60% of itself, and typically moves a centre by 0.1 eV, or by 0.3 for an early metal's d and 0.7 for a metal's p."}, "notes": ["Our DFT code projects the states on free atoms' orbitals, made orthogonal by Löwdin's method, and our own script averages over energy, so counts and shares are approximate.", "A shell's centre is the mean energy of the middle 80% of its filled states, over all its element's atoms, and its marks are the means around their 10% and 90% points. Its count includes its share of the bonds, so a formally empty shell has one too.", "Energies are from the valence-band top, and states are counted down to −12 eV. A shell may have gaps between its marks, so its centre is a mean and needn't be a level. Weight in a distant band can pull a mark far out, and the centre too.", "The shares of the highest filled and the lowest empty state are means over any states that are degenerate with them. Those within 0.3 eV can differ, since a flatter band nearby can outweigh that state.", "The rest of the states lies in shells that aren't named, such as most elements' outer s, or in no orbital, as between the atoms.", "The remaining notes are on the crystal's structure and ground state.", "In a crystal of molecules, the gap in r²SCAN+rVV10 was typically 35 to 45% narrower than by G₀W₀ in our tests."], "caution": "Some of these results are doubtful; see the notes after them.", "structure": {"cell": {"a": 6.744, "b": 9.62, "c": 11.307, "alpha": 74.24, "beta": 80.72, "gamma": 83.42}, "sites": [["C", "2i", 0.0136, 0.0405, 0.2295], ["C", "2i", 0.0089, 0.8924, 0.6735], ["C", "2i", 0.1565, 0.1174, 0.3825], ["C", "2i", 0.2018, 0.9836, 0.1862], ["C", "2i", 0.2218, 0.4197, 0.0198], ["C", "2i", 0.228, 0.9138, 0.0805], ["C", "2i", 0.223, 0.7421, 0.5626], ["C", "2i", 0.2714, 0.3287, 0.9411], ["C", "2i", 0.2635, 0.5644, 0.9779], ["C", "2i", 0.2955, 0.4644, 0.383], ["C", "2i", 0.3445, 0.0595, 0.3395], ["C", "2i", 0.3677, 0.9942, 0.2424], ["C", "2i", 0.3647, 0.3814, 0.8205], ["C", "2i", 0.3577, 0.6186, 0.8581], ["C", "2i", 0.4071, 0.5261, 0.7807], ["C", "2i", 0.4328, 0.6759, 0.5591], ["H", "2i", 0.1189, 0.966, 0.8114], ["H", "2i", 0.0853, 0.8822, 0.0662], ["H", "2i", 0.14, 0.1643, 0.4607], ["H", "2i", 0.1173, 0.6573, 0.6036], ["H", "2i", 0.1394, 0.3973, 0.565], ["H", "2i", 0.1502, 0.3783, 0.1141], ["H", "2i", 0.1971, 0.796, 0.4673], ["H", "2i", 0.2377, 0.2162, 0.9742], ["H", "2i", 0.2259, 0.6336, 0.0406], ["H", "2i", 0.291, 0.9874, -0.0062], ["H", "2i", 0.3323, 0.8175, 0.0976], ["H", "2i", 0.4063, 0.3127, 0.7573], ["H", "2i", 0.3967, 0.7299, 0.8252], ["H", "2i", 0.4739, 0.0635, 0.3839], ["H", "2i", 0.5148, 0.9474, 0.212], ["O", "2i", 0.2005, 0.8421, 0.6377], ["N", "2i", 0.2692, 0.3905, 0.5032], ["N", "2i", 0.4338, 0.3036, 0.5401], ["N", "2i", 0.4904, 0.4212, 0.342], ["S", "2i", 0.1303, 0.5795, 0.3019]], "relaxed_in": "r²SCAN+rVV10", "starting_structure": "a measured one from the Crystallography Open Database"}, "values": {"filled_shells": {"C 2p": {"electrons_per_atom": 2.8, "centre_eV": -4.87, "lower_mark_eV": -9.4, "upper_mark_eV": -1.0}, "H 1s": {"electrons_per_atom": 0.7, "centre_eV": -5.65, "lower_mark_eV": -9.6, "upper_mark_eV": -3.0}, "O 2p": {"electrons_per_atom": 4.3, "centre_eV": -4.8, "lower_mark_eV": -9.2, "upper_mark_eV": -1.2}, "N 2p": {"electrons_per_atom": 3.3, "centre_eV": -5.91, "lower_mark_eV": -10.8, "upper_mark_eV": -1.8}, "S 3p": {"electrons_per_atom": 4.4, "centre_eV": -1.36, "lower_mark_eV": -5.0, "upper_mark_eV": 0.0}}, "shares_within_0.3_eV_of_the_valence_band_top_percent": {"S 3p": 42, "C 2p": 33, "N 2p": 14, "O 2p": 8, "H 1s": 1, "the rest": 1}, "shares_within_0.3_eV_of_the_conduction_band_bottom_percent": {"C 2p": 70, "N 2p": 16, "S 3p": 3, "H 1s": 2, "O 2p": 1, "the rest": 9}, "shares_of_the_highest_filled_state_percent": {"S 3p": 53, "C 2p": 24, "N 2p": 17, "O 2p": 4, "H 1s": 1, "the rest": 1}, "shares_of_the_lowest_empty_state_percent": {"C 2p": 72, "N 2p": 9, "S 3p": 6, "H 1s": 2, "the rest": 10}}, "ground_state": {"method": "r²SCAN+rVV10", "program": "our DFT code", "energy_above_hull_meV_per_atom": 218, "magnetic_order": "none"}, "notes_on_the_results": {"notes": ["What a shell has below the lowest energy that is counted, as in the 2s bands of N, O and F, is left out, so its count can be short. That limit may run through a band here, so the marks and centres of N 2p may depend on it.", "The remaining notes are on the crystal's structure and ground state.", "Its volume ends 7% smaller than in the measured structure from which it began. The calculation leaves out thermal and zero-point expansion."]}, "run_times": {"this_property": ["Our DFT code, r²SCAN+rVV10 single point with density of states (72 atoms, 36 k-points, 324-point k-mesh for the density of states): 2.6 min on 16 vCPUs (AMD EPYC)."]}}